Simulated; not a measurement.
{"formula": "Fr2NpS3", "space_group": "C2/c", "property": "relaxed structure and formation energy", "method": {"name": "r²SCAN+rVV10", "program": "dft", "known_error": "On compounds of Pa to Cm in our tests, with or without rVV10, it missed over 50 measured formation enthalpies by 0.07 to 0.08 eV per atom and 147 volumes by 2.2% on average."}, "notes": ["DFT took every step of the relaxation. No distortion of lower symmetry was looked for, except any that an order of spins or orbitals brings, so the crystal may be unstable against one.", "The values with spin–orbit coupling rest on a further run, with no atom moved and the spins started along c. All the others leave it out. With Pa to Cm we haven't tested the coupling's effect on the formation energy against measurement, and it can differ much between functionals and between programs.", "The hull is built from a list of measured and predicted phases of these elements, in the same method. Most of those were relaxed by a learned potential and then loosely by DFT, which in a few left the potential's cell as it was.", "A label such as S1 counts that element's sites, in the structure's order.", "Nearly all the compounds of Fr from which the hull is built are copies of like elements' compounds, so a missing competing phase is likelier than usual.", "A partly filled 5f shell has several states in r²SCAN, and a calculation can end in one that is up to 0.1 eV per atom above the lowest, with another gap and another ranking of the magnetic orders. An order of the 5f electrons can distort a crystal far more here than it really does: in our tests it strained a cubic one by 3.5%.", "The moments on neptunium are the spins alone, without the orbital moment, which opposes the spin and is usually as large or larger. The real moments on neptunium, and their order, may be quite different, or they may vanish.", "Francium and neptunium have no stable isotopes, so this crystal is radioactive.", "r²SCAN+rVV10 can choose the wrong magnetic order, or give one to a crystal that really has none."], "caution": "Some of these results are doubtful; see the notes after them.", "structure": {"cell": {"a": 13.064, "b": 9.413, "c": 7.292, "beta": 92.27}, "sites": [["Fr", "8f", 0.157, 0.1573, 0.2237], ["Np", "4e", 0, 0.5852, 0.25], ["S", "4e", 0, 0.8517, 0.25], ["S", "8f", 0.1337, 0.4769, 0.4968]], "relaxed_in": "r²SCAN+rVV10", "before_relaxation": {"source": "a guess, made by putting other elements into another crystal's structure, with its cell estimated from like compounds, by learned potentials and a fit to DFT's volumes", "space_group": "Cmcm", "cell": {"a": 13.412, "b": 9.447, "c": 7.449}, "sites": [["Fr", "8g", 0.1578, 0.1554, 0.25], ["Np", "4c", 0, 0.5828, 0.25], ["S", "4c", 0, 0.8522, 0.25], ["S", "8e", 0.3661, 0, 0]]}}, "values": {"formation_energy_eV_per_atom": -1.614, "energy_above_hull_meV_per_atom": 0, "band_gap_eV": 0.64, "gap_is_direct": false, "least_direct_gap_eV": 0.72, "density_g_per_cm3": 5.78, "volume_Å3_per_atom": 37.34, "magnetic_order": "ferromagnetic", "kind_of_order_is_decided_in_this_method": false, "net_moment_μB_per_formula_unit": 3.0, "formation_energy_with_spin_orbit_eV_per_atom": -1.617, "band_gap_with_spin_orbit_eV": 0.57, "dimensions_of_bonding": 3, "is_polar": false, "nearest_neighbours_Å": {"Np–S": 2.51, "Fr–S": 3.54}, "neighbours": {"Fr": "7 S (6 at 3.54 to 3.95 and 1 at 4.42 Å) and 1 Fr at 4.14 Å [1 more S at 4.84 Å]", "Np": "5 S (1 at 2.51 and 4 at 2.66 Å) [NpS₅ square pyramid]", "S1": "1 Np at 2.51 Å and 6 Fr (2 at 3.54, 2 at 3.95 and 2 at 4.42 Å)", "S2": "2 Np at 2.66 Å (97° apart) and 4 Fr at 3.58 to 3.83 Å"}, "shortest_distances_of_other_pairs_Å": {"Np–Np": 3.98}, "lowest_mixture_of_other_formulas": [{"formula": "FrNpS2", "space_group": "P6_3/mmc", "share_of_atoms": 0.667, "formation_energy_eV_per_atom": -1.879, "structure_is_by_analogy": true}, {"formula": "Fr2S2", "space_group": "P6_3/mmc", "share_of_atoms": 0.333, "formation_energy_eV_per_atom": -1.078, "structure_is_by_analogy": true}], "energy_above_that_mixture_meV_per_atom": -2}, "notes_on_the_results": {"notes": ["The crystal's relaxation began in space group Cmcm with 12 atoms in the primitive cell, and didn't keep that symmetry.", "Through its 5 S, Np shares edges with 2 Np. That count leaves out Fr.", "The formation energy is relative to bcc Fr (a calculated form, as the solid has never been made), α-Np and orthorhombic S₈.", "Another structure of this formula, one built by analogy with a form of Cs₂NpS₃, in space group Cmcm, lies 7 meV per atom above the crystal.", "The magnetic order is undecided, since an order that lay near or below parallel spins in rougher runs has no final run on this structure.", "The gap depends on the magnetic order: on the k-points of the final runs in r²SCAN+rVV10, an order with opposed spins at +9.5 meV per Np has a gap about 0.4 eV wider than the given order's.", "The band gap is indirect, from the zone-boundary point k = (1, 0, 0) to a point near k = (0.07, 0.07, −0.33). Both edges of the gap belong to the majority spin. The least direct gap within one spin lies at a point near k = (0.61, 0.02, 0.1). r²SCAN puts the filled 5f levels of neptunium too high and the empty ones too low, so the real gap may be much wider than r²SCAN's. Here k is in the reciprocal axes of the conventional cell.", "Spin–orbit coupling changes the gap by at most a third, and on average narrows the direct gaps by under a third of the least one, so the bands are taken not to be inverted by it."]}, "run_times": {"relaxation_and_ground_state": ["r²SCAN+rVV10 single point, 2 runs (12 atoms): 93 s (96 k-points, light settings) and 1.9 min (3×3×3 k-mesh, spin-polarised) on 4 vCPUs (Intel Xeon).", "r²SCAN+rVV10 single point, 15 runs (spin-polarised): from 24 s (12 atoms, 96 k-points, light settings) to 6.6 min (24 atoms, 64 k-points, light settings) on 16 vCPUs, summing to 30 min.", "r²SCAN+rVV10 relaxation, 6 runs (spin-polarised): from 3.5 min (12 atoms, 192 k-points, 4 steps) to 22 min (24 atoms, 24 k-points, 9 steps) on 16 vCPUs (Intel Xeon), summing to 71 min.", "r²SCAN+rVV10 single point with band energies, 4 runs (12 atoms, spin-polarised): from 96 s (36 k-points, bands at 20 k-points) to 3.8 min (96 k-points, bands at 190 k-points) on 16 vCPUs (Intel Xeon), summing to 10 min.", "r²SCAN+rVV10+SOC single point with band energies, 2 runs (12 atoms, 36 k-points): 8.9 min (bands at 20 k-points) and 32 min (with a search for the band edges over many further k-points) on 16 vCPUs (Intel Xeon).", "Together these used 41 vCPU-hours."]}}